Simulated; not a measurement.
{"formula": "Ni2IBr3", "space_group": "P-3m1", "property": "magnetic ordering temperature, exchange couplings and magnons", "method": {"name": "r²SCAN+U+rVV10 (U = 2.4 eV on Ni) fit to collinear orders' energies, with a classical Monte Carlo", "program": "The DFT code and UppASD 6.0.2", "known_error": "On oxides and fluorides with a U it was mostly too low, and came within a quarter of the measured ordering temperature for 7 of 9 in our first test but only 1 of 11 in a second, where it gave 0.1 to 2 times the measured one, and it was far too high for a ferromagnetic iodide."}, "notes": ["These values belong to the calculated collinear order, which may well not be the real one, and another order would have others.", "The couplings are from the energies of collinear orders, with the relaxed crystal held. 19 runs were made, in cells of up to 24 atoms. The k-meshes have 18 to 36 points.", "The Curie–Weiss temperature is much rougher than an ordering temperature, and can have the wrong sign where couplings compete.", "A coupling's neighbours are the number of such pairs that an atom of its first site has, on average.", "With the same couplings, quantum spins S would have mean-field and Curie–Weiss temperatures (S + 1)/S times as large as these classical ones.", "With a U the couplings and magnons may still be too strong. Classical spins order too low, which can hide that in the temperature.", "An element's sites are numbered as they come in the structure.", "The values leave out spin–orbit coupling.", "The remaining notes are on the crystal's structure and ground state.", "In our tests on five chlorides and bromides, the gap in r²SCAN with a U was up to 1.5 eV too narrow.", "With spin–orbit coupling a gap in r²SCAN+U+rVV10 is usually too narrow, so it needn't be nearer the real one than the gap without.", "r²SCAN+U+rVV10 can choose the wrong magnetic order, or give one to a crystal that really has none."], "caution": "Some of these results are doubtful; see the notes after them.", "structure": {"cell": {"a": 7.465, "c": 6.326}, "sites": [["Ni", "1a", 0, 0, 0], ["Ni", "3e", 0.5, 0, 0], ["I", "2d", "1/3", "2/3", 0.2598], ["Br", "6i", 0.1667, 0.8333, 0.7786]], "relaxed_in": "r²SCAN+U+rVV10 (U = 2.4 eV on Ni)", "starting_structure": "a calculated one from the Alexandria database"}, "values": {"neel_temperature_K": null, "mean_field_temperature_K": null, "curie_weiss_temperature_K": 40, "model_keeps_the_order": null, "magnon_bandwidth_meV": null, "mean_spins_with_what_they_induce_μB": {"Ni1": 2.0, "Ni2": 2.0}, "chief_couplings": [{"pair": "Ni1–Ni2", "distance_Å": 3.73, "neighbours": 6, "spins": "parallel", "J_meV": 2.72}, {"pair": "Ni1–Ni2", "distance_Å": 6.46, "neighbours": 6, "spins": "parallel", "J_meV": 0.73}, {"pair": "Ni1–Ni2", "distance_Å": 7.34, "neighbours": 12, "spins": "opposed", "J_meV": -0.39}, {"pair": "Ni2–Ni2", "distance_Å": 3.73, "neighbours": 4, "spins": "parallel", "J_meV": 3.98}, {"pair": "Ni2–Ni2", "distance_Å": 7.34, "neighbours": 8, "spins": "opposed", "J_meV": -0.13}, {"pair": "Ni2–Ni2", "distance_Å": 7.46, "neighbours": 4, "spins": "parallel", "J_meV": -2.36}, {"pair": "Ni1–Ni1", "distance_Å": 7.46, "neighbours": 6, "spins": "parallel", "J_meV": -1.26}]}, "ground_state": {"method": "r²SCAN+U+rVV10", "program": "dft", "energy_above_hull_meV_per_atom": 10, "magnetic_order": "antiferromagnetic"}, "notes_on_the_results": {"notes": ["They are fitted to E = −Σ J e·e over pairs of unit vectors, so a positive J favours parallel spins. There are 11 couplings, out to 7.5 Å, which take in those of longer bonds. Of the couplings, 4 are too small to tell from none, and taken as none. The fit misses the energies by 0.33 meV per spin, where those energies span 16 meV per spin. So large a misfit could hide weak couplings that matter, so the results are rough.", "All of one atom's couplings add up to: Ni1 +17.8, Ni2 +16.0 meV. In such a sum each counts as positive where it favours this order. In the model, parallel spins lie 3.1 meV per spin above this order, with the structure held.", "Cooled in UppASD, the model ends in a spiral or canted state, 0.19 meV per spin below this order. That gain is 2.3% of the cooled state's energy. In that state the Ni2–Ni2 pairs at 3.73 Å that are parallel in this order have a mean cosine of +0.87, and the Ni2–Ni2 pairs at 7.46 Å that are parallel in this order have a mean cosine of +0.54. The gain is under twice what the fit misses its own energies by, so it doesn't show which state is really lower.", "In a classical Monte Carlo (UppASD) the cooled state orders at 26 K, against 65 K in mean field. Since that state isn't the collinear order that was calculated, neither of its temperatures is given as a value.", "The remaining notes are on the crystal's structure and ground state.", "The ground state's band edges weren't searched for again with spin–orbit coupling, so its gap with that may be too wide."]}, "run_times": {"this_property": ["r²SCAN+U+rVV10 single point, 6 runs (spin-polarised): from 23 s (12 atoms, 36 k-points) to 48 s (24 atoms, 18 k-points) on 4 vCPUs (Intel Xeon), summing to 3.4 min.", "r²SCAN+U+rVV10 single point, 13 runs (24 atoms, 18 k-points, spin-polarised): 13 to 55 s each on 16 vCPUs, summing to 5.3 min.", "UppASD, classical Heisenberg Monte Carlo temperature scan with the model's ground state (8 spins and 102 couplings per cell, supercells of some thousands of spins): 40 s on 16 vCPUs (Intel Xeon).", "Together these used 1.8 vCPU-hours."]}}